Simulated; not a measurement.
{"formula": "CrCoAs", "space_group": "Pnma", "property": "electric field gradients and quadrupole couplings", "method": {"name": "r²SCAN", "program": "dft", "known_error": "In our tests on 74 crystals, none a known magnet or with a U, 83 quadrupole couplings lay typically 10% from the measured ones, but small ones can be far off, and in four salts with nearly degenerate d orbitals Fe's Mössbauer splittings were mostly 1.6 to 3 times too large."}, "notes": ["The gradients are for atoms at rest. Vzz is the tensor's principal value of largest size. A coupling is the size of eQVzz/h, for the isotope's tabulated quadrupole moment Q (Stone, IAEA, INDC(NDS)-0833, 2021).", "The remaining notes are on the crystal's structure and ground state.", "r²SCAN puts the magnetic metals Cr, Fe and Co too low in energy beside many of their compounds, so one that has been made can seem unstable, most of all where that element is among its competing phases.", "r²SCAN can give a metal moments that are too large, or that the real one lacks, and can choose the wrong order.", "r²SCAN's large moments on Cr made several metals' volumes over 5% too large in our tests."], "caution": "Some of these results are doubtful; see the notes after them.", "values": {"sites": {"Cr": {"Vzz_1e21_V_per_m2": -1.65, "asymmetry": 0.47, "isotope": "53Cr", "quadrupole_coupling_size_MHz": 5.97, "highest_NQR_line_MHz": 3.1}, "Co": {"Vzz_1e21_V_per_m2": 1.15, "asymmetry": 0.29, "isotope": "59Co", "quadrupole_coupling_size_MHz": 11.7, "highest_NQR_line_MHz": 2.48}, "As": {"Vzz_1e21_V_per_m2": 4.38, "asymmetry": 0.35, "isotope": "75As", "quadrupole_coupling_size_MHz": 32.9, "highest_NQR_line_MHz": 16.8}}}, "structure": {"cell": {"a": 6.139, "b": 3.756, "c": 6.925}, "sites": [["Cr", "4c", 0.0231, 0.25, 0.1753], ["Co", "4c", 0.1432, 0.25, 0.5604], ["As", "4c", 0.2707, 0.25, 0.8752]], "relaxed_in": "r²SCAN", "starting_structure": "a calculated one from the Open Quantum Materials Database"}, "ground_state": {"method": "r²SCAN", "program": "dft", "energy_above_hull_meV_per_atom": 56, "magnetic_order": "ferrimagnetic"}, "notes_on_the_results": {"notes": ["By Löwdin's projections, As's p orbital along the axis of Vzz holds 1.29 electrons, and the two across it 1.32 each on average. These counts move charge from anions to cations, so they compare only between sites with like neighbours, and to about 0.03 electron. In our tests an imbalance of under 0.2 electron followed the gradient poorly.", "At Cr and Co, a coarser mesh of k-points may change the gradient by up to a quarter, or by 0.04 × 10²¹ V/m² where it is small.", "The gradients are those of the magnetic state, whose order, uneven filling of the orbitals or slight distortion can give a site a gradient or an asymmetry that the structure's symmetry forbids. Where it makes a site's atoms differ, the largest is given. Vzz runs from −3.14 to +4.38 at As, from −1.65 to −1.00 at Cr and from −0.49 to +1.15 at Co. An NQR line leaves out the hyperfine field of that order, which would split it.", "The remaining notes are on the crystal's structure and ground state.", "Another structure of this formula, one from the Materials Project in space group P-62m, lies 9 meV per atom below the crystal.", "In its magnetic order, a distortion shifts atoms by up to 0.01 Å, which is averaged out in the structure that is given."]}, "run_times": {"this_property": ["r²SCAN single point with electric field gradients, 2 runs (12 atoms, spin-polarised): 91 s (540 k-points) and 2.8 min (1,176 k-points) on 16 vCPUs (AMD EPYC).", "r²SCAN single point (12 atoms, 600 k-points, spin-polarised): 2.1 min on 16 vCPUs (AMD EPYC).", "Together these used 1.7 vCPU-hours."]}}